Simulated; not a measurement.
{"formula": "C15H11BrO2S", "space_group": "P-1", "property": "band gap", "method": {"name": "HSE06, without phonons or spin–orbit coupling, but for the values that name the coupling", "program": "dft", "known_error": ""}, "notes": ["HSE06's band edges were sought on its k-mesh, at points where the ground state's bands lie at or near their edges, and where its own levels pointed to a narrower gap. So a place that symmetry doesn't fix is usually taken from those bands, and is only rough.", "Coordinates of k are in the reciprocal axes of the conventional cell."], "caution": "The crystal's structure or ground state is in some doubt; see the notes after the results.", "structure": {"cell": {"a": 8.219, "b": 7.664, "c": 10.738, "alpha": 92.21, "beta": 94.53, "gamma": 110.71}, "sites": [["C", "2i", -0.0009, 0.2472, 0.4661], ["C", "2i", 0.0146, 0.2221, 0.2379], ["C", "2i", 0.0557, 0.8635, 0.8801], ["C", "2i", 0.0704, 0.7397, 0.423], ["C", "2i", 0.0745, 0.8418, 0.6569], ["C", "2i", 0.0732, 0.3644, 0.6677], ["C", "2i", 0.0918, 0.4201, 0.7949], ["C", "2i", 0.2154, 0.0121, 0.8953], ["C", "2i", 0.2336, 0.9931, 0.673], ["C", "2i", 0.2218, 0.4099, 0.6023], ["C", "2i", 0.2599, 0.519, 0.8488], ["C", "2i", 0.304, 0.0765, 0.7916], ["C", "2i", 0.309, 1.0047, 0.3086], ["C", "2i", 0.3892, 0.5105, 0.6554], ["C", "2i", 0.4067, 0.5658, 0.782], ["H", "2i", -0.0194, 0.3894, 0.849], ["H", "2i", 0.0132, 0.1885, 0.0392], ["H", "2i", 0.1358, 0.342, 0.2496], ["H", "2i", 0.212, 0.9575, 0.2273], ["H", "2i", 0.2711, 0.0784, 0.9877], ["H", "2i", 0.3007, 0.0494, 0.5924], ["H", "2i", 0.2853, 0.1117, 0.3665], ["H", "2i", 0.4265, 0.194, 0.8016], ["H", "2i", 0.4413, 0.0572, 0.2805], ["H", "2i", 0.4649, 0.3591, 0.1701], ["H", "2i", 0.4973, 0.4602, 0.3961], ["O", "2i", 0.1772, 0.337, 0.481], ["O", "2i", 0.3119, 0.6624, 0.3099], ["S", "2i", 0.2942, 0.8077, 0.3995], ["Br", "2i", 0.2933, 0.5907, 0.0231]], "relaxed_in": "r²SCAN+rVV10", "starting_structure": "a measured one from the Crystallography Open Database"}, "values": {"band_gap_eV": 3.55, "gap_type": "indirect, but nearly direct", "valence_top_at": "near k = (−0.28, 0.41, 0.23)", "conduction_bottom_at": "zone-boundary point k = (0, 0.5, 0)", "least_direct_gap_eV": 3.58, "least_direct_gap_at": "zone-boundary point k = (0, 0.5, 0)", "band_gap_with_spin_orbit_eV": 3.55}, "ground_state": {"method": "r²SCAN+rVV10", "program": "dft", "energy_above_hull_meV_per_atom": 243, "band_gap_eV": 2.89, "magnetic_order": "none"}, "notes_on_the_results": {"notes": ["At their nearest, the two edges' k-points lie 0.29 Å⁻¹ apart.", "Spin–orbit coupling doesn't change the gap in r²SCAN on this structure, and so is taken not to change HSE06's.", "The remaining notes are on the crystal's structure and ground state.", "Its cell's b ends 6% shorter than in the measured structure from which it began. The calculation leaves out thermal and zero-point expansion."]}, "run_times": {"this_property": ["HSE06 single point with band energies (60 atoms, 18 k-points, bands at 7 k-points): 87 s on 32 vCPUs (Intel Xeon).", "r²SCAN single point, 2 runs (60 atoms): 5 s (18 k-points) and 31 s (64 k-points) on 16 vCPUs.", "r²SCAN single point with band energies, 3 runs (60 atoms, 18 k-points): from 16 s (bands at 22 k-points) to 31 s (bands at 65 k-points) on 16 vCPUs (Intel Xeon), summing to 68 s.", "r²SCAN+SOC single point with band energies (60 atoms, 18 k-points, with a search for the band edges over many further k-points): 44 s on 16 vCPUs (Intel Xeon).", "Together these used 86 vCPU-minutes.", "Of these, the runs added for a study of the band edges with spin–orbit coupling (methods run: r²SCAN, r²SCAN+SOC) used 39 vCPU-minutes.", "A calculation may also rest on runs that weren't added for it."]}}